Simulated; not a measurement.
{"formula": "Ca3Au3In", "space_group": "C2/m", "property": "Mössbauer parameters", "of": {"nucleus": "197Au"}, "method": {"name": "r²SCAN", "program": "dft", "known_error": "Those of linear gold(I) were 11 to 38% too small, and those of square-planar gold(III) up to 1.9 mm/s off, most of all where the measured one is near zero."}, "notes": ["Spin–orbit coupling is left out, which can move the gradients at and beside Au and In. In our tests it moved some heavy elements' by next to nothing, and Bi's in Bi₂Se₃ by over half.", "Where the asymmetry is near 1, the signs and Vzz's axis say little.", "The line was fitted to shifts from −1.47 to +2.45 mm/s, so one outside that range may be further off."], "caution": "Some of these results are doubtful; see the notes after them.", "values": {"sites": {"Au1": {"isomer_shift_mm_per_s": null, "quadrupole_splitting_mm_per_s": -1.63, "Vzz_1e21_V_per_m2": -14.1, "asymmetry": 0.75, "Vzz_axis": "towards a neighbouring Au"}, "Au2": {"isomer_shift_mm_per_s": null, "quadrupole_splitting_mm_per_s": 1.68, "Vzz_1e21_V_per_m2": 15.3, "asymmetry": 0.45, "Vzz_axis": "along b"}, "Au3": {"isomer_shift_mm_per_s": null, "quadrupole_splitting_mm_per_s": 1.93, "Vzz_1e21_V_per_m2": 15.8, "asymmetry": 0.99}}}, "structure": {"cell": {"a": 11.716, "b": 4.294, "c": 14.914, "beta": 109.63}, "sites": [["Ca", "4i", 0.0112, 0, 0.3779], ["Ca", "4i", 0.1109, 0, 0.924], ["Ca", "4i", 0.2366, 0, 0.2236], ["Au", "4i", 0.3755, 0, 0.4537], ["Au", "4i", 0.3865, 0, 0.9243], ["Au", "4i", 0.4864, 0, 0.772], ["In", "4i", 0.2734, 0, 0.6036]], "relaxed_in": "r²SCAN", "starting_structure": "a calculated one from the Alexandria database"}, "ground_state": {"method": "r²SCAN", "program": "dft", "energy_above_hull_meV_per_atom": 66, "magnetic_order": "none"}, "notes_on_the_results": {"notes": ["The parameters are for atoms at rest. Velocities are for the γ ray of 77.3 keV. The splitting has the sign of eQVzz, for the ground level's tabulated quadrupole moment Q of +547 mb (Stone, IAEA, INDC(NDS)-0833, 2021). A site's number counts its element's sites in the structure's order.", "At Au1 the isomer shift comes out as +4.89 mm/s.", "At Au1, a coarser mesh of k-points changes the quadrupole splitting by 0.11 mm/s.", "At Au2 the isomer shift comes out as +6.27 mm/s.", "At Au3 the isomer shift comes out as +5.99 mm/s.", "At Au3 the asymmetry is so near 1 that the quadrupole splitting and Vzz have no sign.", "By Löwdin's projections in the DFT code, Au1's d orbitals hold 9.65 electrons, and dxy + dx²−y² − (dxz + dyz)/2 − dz² is 0.00, with z along the axis of Vzz; Au2's d orbitals hold 9.73 electrons, and dxy + dx²−y² − (dxz + dyz)/2 − dz² is 0.00, with z along the axis of Vzz; Au3's d orbitals hold 9.71 electrons, and dxy + dx²−y² − (dxz + dyz)/2 − dz² is +0.02, with z along the axis of Vzz. These counts move charge from anions to cations, so they compare only between sites with like neighbours, and to about 0.03 electron. A positive imbalance makes Vzz more positive, but uneven p orbitals, which aren't counted, often outweigh it.", "The isomer shift is against a source in Pt, from the density at the nucleus by a straight line that is fitted to the measured shifts of 12 sites. It misses those by nearly a fifth of their range, so the shift isn't given as a value.", "The remaining notes are on the crystal's structure and ground state.", "The crystal lies 66 meV per atom above another structure of this formula, one from the Materials Project in space group Pnma."]}, "run_times": {"this_property": ["r²SCAN single point with electric field gradients (14 atoms, 576 k-points): 87 s on 16 vCPUs (Intel Xeon).", "r²SCAN single point with electric field gradients on a coarser k-mesh as a check (14 atoms, 288 k-points): 68 s on 4 vCPUs (Intel Xeon).", "r²SCAN single point (14 atoms, 288 k-points): 60 s on 16 vCPUs (Intel Xeon).", "Together these used 44 vCPU-minutes."]}}